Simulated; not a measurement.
{"formula": "Sc4PtAg2In", "space_group": "R-3m", "property": "surface energy and work function", "of": {"face": "(0 0 0 1)", "terminations": ["Sc, with Pt at 0.82 Å beneath it as cut", "Ag, with Sc at 0.56 Å beneath it as cut"]}, "method": {"name": "r²SCAN on a slab", "program": "dft", "known_error": "In our r²SCAN tests, work functions were 0.2 eV too low on average and up to 0.7 (37 faces of 16 crystals), and five elements' mean surface energies within 21% of measurement; compounds' are untested."}, "notes": ["The surface stress is rough: in our test on one face of a metal, it went from 0.8 to 1.9 N/m with the mesh and the thickness.", "The cut breaks 19.7 Sc–Ag (2.98 to 3.10 Å), 14.8 Sc–Sc (3.38 Å), 4.9 Sc–In (3.11 Å) and 4.9 Sc–Pt (2.72 Å) bonds per nm², for the two new faces together.", "The slab's two sides differ, so its energy and stress are their means, and any pair of numbers is in the order of the terminations.", "The slab is bare and stoichiometric. A learned potential (PET-OMat) chose its cut and starting positions, from which r²SCAN relaxed it, with its middle held. A reconstruction may have been missed, and no other thickness was tried.", "The values leave out spin–orbit coupling."], "values": {"mean_surface_energy_J_per_m2": 1.34, "work_function_eV": [2.92, 3.51], "mean_tensile_surface_stress_averaged_over_directions_N_per_m": 1.1, "outer_atoms_move_out_from_slab_middle_A": [{"Sc": -0.04}, {"Ag": -0.24}]}, "structure": {"cell": {"a": 4.838, "c": 23.56}, "sites": [["Sc", "6c", 0, 0, 0.1155], ["Sc", "6c", 0, 0, 0.3681], ["Pt", "3a", 0, 0, 0], ["Ag", "6c", 0, 0, 0.2416], ["In", "3b", 0, 0, 0.5]], "relaxed_in": "r²SCAN", "starting_structure": "a calculated one from the Alexandria database", "slab": {"atoms": 16, "thickness_A": 15.7, "surface_cell": {"a": 4.84, "b": 4.84, "gamma": 120.0}}}, "ground_state": {"method": "r²SCAN", "program": "dft", "energy_above_hull_meV_per_atom": 8, "magnetic_order": "none"}, "notes_on_the_results": {"notes": ["Another cut of this face gives 1.39 J/m², as the mean of its two sides."]}, "run_times": {"this_property": ["The learned potential PET-OMat, first guess at the structure, which DFT may not use (8 atoms): 7 s on 4 vCPUs (AMD EPYC).", "The learned potential PET-OMat, screening and relaxations of candidate slabs, 4 runs (at most 112 atoms): from 34 s (1 face) to 3.5 min (14 faces) on 16 vCPUs, summing to 5.4 min.", "r²SCAN relaxation in a fixed cell, 5 runs (cell with vacuum): from 9 s (16 atoms, 64 k-points, 5 steps) to 2.4 min (48 atoms, 24 k-points, 7 steps) on 16 vCPUs, summing to 5.8 min.", "r²SCAN single point, 10 runs: from 22 s (8 atoms, 1,296 k-points) to 2.5 min (16 atoms, 756 k-points) on 16 vCPUs, summing to 11 min.", "Together these used 5.9 vCPU-hours.", "These runs were for 5 cuts of its faces together."]}}